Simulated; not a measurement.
{"formula": "K2Sn(OH)6", "space_group": "R-3", "property": "lattice thermal conductivity", "of": {"temperature_K": 300}, "method": {"name": "the phonons' Boltzmann equation with three-phonon, four-phonon and isotope scattering, and wave-like tunnelling between branches, on forces from r²SCAN", "program": "The DFT code, and phono3py 4.13, with our own scripts for the force constants, the four-phonon rates and the isotopes' scattering", "known_error": "In our test of r²SCAN near 300 K on 44 crystals that are bonded in three dimensions, it lay typically 13% above single crystals' measured values and 50% above polycrystals', and one in ten was off by a factor of 2. None of those was a metal or a magnet, or held hydrogen. Our first tests had four-phonon rates from the quartic constants alone. With this record's method, on r²SCAN's or r²SCAN+rVV10's forces from the DFT code, 68 crystals' conductivities near 300 K lay a median of 12% above their measured values, and missed them by a factor of 1.3 on average. Most of those have no molecular ion."}, "notes": ["The conductivity is a mean over directions, for the perfect lattice as it is at 0 K, whether or not that survives to this temperature.", "The force constants were fitted to the forces in 92 randomly displaced supercells, with Born charges found by perturbation theory with r²SCAN.", "The strongest bonds set the cubic forces' share, which says little of a loosely held atom.", "The carriers' medians are weighted by the heat that each mode carries, and that of the free path needn't be the product of the other two. These medians follow whichever modes still carry the heat, so more scattering can raise them.", "Branches are counted from the lowest at each wavevector.", "The phonons' mesh has 441 wavevectors, and a listed mode's share of the heat is that of all its equivalent wavevectors together. The modes nearest Γ also stand for the longer waves that the mesh misses, so their shares, and those of the lowest frequencies, depend on the mesh.", "Tunnelling between branches is in the conductivity, and is left out of the shares of the heat and of the medians.", "The grains' walls are taken to scatter every phonon. The values by axis within one grain have the bulk crystal's tunnelling.", "Hydrogen's zero-point motion is large, and its effect on the force constants is left out. In our test, r²SCAN gave LiH 1.5 times its measured conductivity, and NaH 3 times a pressed pellet's.", "Wavevectors q are in the reciprocal axes of the conventional cell.", "The values leave out spin–orbit coupling.", "The remaining notes are on the crystal's structure and ground state.", "The gap in r²SCAN is typically 20 to 30% too narrow, by our tests."], "structure": {"cell": {"a": 6.553, "c": 12.604}, "sites": [["K", "6c", 0, 0, 0.2884], ["Sn", "3a", 0, 0, 0], ["O", "18f", 0.04, 0.4611, 0.7598], ["H", "18f", 0.0043, 0.562, 0.8038]], "relaxed_in": "r²SCAN", "starting_structure": "a measured one from the Crystallography Open Database"}, "values": {"conductivity_W_per_m_K": 2.5, "conductivity_by_axis_W_per_m_K": {"a": 2.3, "b": 2.3, "c": 3.0}, "isotopically_pure_conductivity_W_per_m_K": 2.6, "conductivity_in_100_nm_grains_W_per_m_K": 2.1, "conductivity_by_axis_within_one_100_nm_grain_W_per_m_K": {"a": 1.9, "b": 1.9, "c": 2.6}, "frequency_below_which_heat_is_carried_in_100_nm_grains_cm-1": {"50%": 59, "90%": 178}, "percent_of_heat_by_the_lowest_three_branches_in_100_nm_grains": 80, "lattice_thermal_diffusivity_mm2_per_s": 1.1, "isochoric_heat_capacity_MJ_per_m3_K": 2.33, "heat_carriers": {"median_free_path_nm": 13, "median_speed_km_per_s": 2.6, "median_lifetime_ps": 4.7, "percent_of_heat_capacity_that_carries_half_the_heat": 1.4}, "frequency_below_which_heat_is_carried_cm-1": {"50%": 55, "90%": 137}, "percent_of_heat_by_frequency_cm-1": {"0 to 50": 44, "50 to 100": 40, "100 to 150": 6, "150 to 200": 2, "200 to 250": 1, "250 to 300": 2, "over 300": 4}, "percent_of_heat_by_branch": {"1": 27, "2": 34, "3": 22, "4": 2, "5": 2, "6": 1, "7 to 45": 12}, "modes_that_carry_the_most_heat": [{"branch": 2, "at": "q = (1/7, 0, 0)", "equivalent_wavevectors": 6, "frequency_cm-1": 23, "speed_km_per_s": 3.7, "lifetime_ps": 20, "percent_of_heat": 7.4}, {"branch": 3, "at": "q = (1/7, 0, 0)", "equivalent_wavevectors": 6, "frequency_cm-1": 36, "speed_km_per_s": 4.6, "lifetime_ps": 10, "percent_of_heat": 5.8}, {"branch": 1, "at": "q = (1/7, 0, 0)", "equivalent_wavevectors": 6, "frequency_cm-1": 19, "speed_km_per_s": 3.3, "lifetime_ps": 13, "percent_of_heat": 3.8}, {"branch": 3, "at": "q = (1/7, 0, 1/3)", "equivalent_wavevectors": 6, "frequency_cm-1": 59, "speed_km_per_s": 4.3, "lifetime_ps": 5.1, "percent_of_heat": 2.3}, {"branch": 2, "at": "q = (2/7, 0, 0)", "equivalent_wavevectors": 6, "frequency_cm-1": 44, "speed_km_per_s": 3.5, "lifetime_ps": 8.9, "percent_of_heat": 2.1}, {"branch": 1, "at": "q = (1/7, 0, 1/3)", "equivalent_wavevectors": 6, "frequency_cm-1": 24, "speed_km_per_s": 2.5, "lifetime_ps": 12, "percent_of_heat": 2.1}, {"branch": 3, "at": "q = (0, 0, 1/3)", "equivalent_wavevectors": 2, "frequency_cm-1": 38, "speed_km_per_s": 4.1, "lifetime_ps": 12, "percent_of_heat": 2.1}, {"branch": 3, "at": "q = (0, 1/7, 1/3)", "equivalent_wavevectors": 6, "frequency_cm-1": 53, "speed_km_per_s": 4.0, "lifetime_ps": 5.1, "percent_of_heat": 2.0}], "heat_capacity_weighted_anharmonic_linewidth_percent_of_frequency": 3.2, "cubic_forces_at_classical_thermal_displacements_percent_of_harmonic": 21, "four_phonon_percent_of_heat_carrying_phonons_scattering": 10, "tunnelling_percent_of_conductivity": 10}, "ground_state": {"method": "r²SCAN", "program": "dft", "energy_above_hull_meV_per_atom": 0, "magnetic_order": "none"}, "notes_on_the_results": {"notes": ["The isotopes' scattering is by Tamura's formula, with each atom's density of modes from our own sum over 22,222 wavevectors, in place of phono3py's widths.", "The four-phonon rates are our own sum of the golden rule. Beside the quartic constants, their amplitude has the cubic ones in second order, which cancel much of the quartic term where stiff bonds swing.", "Resonances, which the three-phonon rates already count, are subtracted from the four-phonon ones, and a rate that then falls below zero is set to zero.", "The conductivity along c may not be converged, since the mesh of phonons has no more wavevectors along c than the coarser one that checks it.", "The conductivity would be 10% higher without four-phonon scattering, and 1% lower in the relaxation-time approximation.", "Our own correction for the longest sound waves, which phono3py's mesh samples poorly, gives 13% of the conductivity.", "Tunnelling isn't calculated again for the mean values without four-phonon scattering, with one isotope of each element and in grains, but is held at 0.25 W/(m K).", "By the fitted force constants, the lowest optical mode at Γ is 99 cm⁻¹, moving the atoms mostly perpendicular to c, with 75% of its kinetic energy on K and 23% on O; and the lowest mode of the waves that double the cell, at q = (1/2, 0, 1/2), is 39 cm⁻¹, with 45% of its kinetic energy on Sn, 34% on O and 20% on K. Under 40 cm⁻¹ the fit can be off by tens of cm⁻¹, and can hide a weak instability.", "A separate calculation of its harmonic spectrum, by frozen waves, found no imaginary mode at its own wavevectors."]}, "run_times": {"this_property": ["Drawing of randomly displaced supercells: 2 s on 4 vCPUs (Intel Xeon).", "r²SCAN single point, 34 runs: from 11 s (45 atoms, 6 k-points) to 21 s (75 atoms, 4 k-points) on 4 vCPUs (AMD EPYC), summing to 8.7 min.", "r²SCAN single point, 62 runs: from 7 s (60 atoms, 2×2×2 k-mesh) to 14 s (75 atoms, 9 k-points) on 16 vCPUs (AMD EPYC), summing to 10 min.", "r²SCAN DFPT permittivity and Born charges with their ground state (15 atoms, 4×4×4 k-mesh, further k-points of its own for the field's response): 9 s on 16 vCPUs (AMD EPYC).", "phono3py and our own script, phonon Boltzmann transport with three-phonon scattering and randomly sampled four-phonon processes, after a fit of force constants to given forces (15 atoms, 441 three-phonon q-points): 35 min on 16 vCPUs (AMD EPYC).", "Together these used 13 vCPU-hours."]}}